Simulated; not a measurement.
{"film": "organosilicate glass (SiCOH) with one methyl group to three Si", "gas": "HF", "bond": "Si–O", "reaction": "Si–O + HF → Si–F + H–O", "method": "Plane-wave PAW DFT in VASP 6.6.1, at Γ, in fixed periodic cells with one molecule and no spin. The learned potential PET-MAD, with D3(BJ), proposed paths from each bond's roomiest sides, chose the bonds that DFT repeats, and chose the optimiser's steps. r²SCAN+rVV10 converged every minimum and saddle on its own forces at 400 eV, and relaxed down both sides of each saddle. Vibrations, and the energies that an outcome or a doubt quotes, are also at those settings. The other energies are single points at those structures, at 600 eV and with harder PAW datasets for most non-metals, in r²SCAN+rVV10, r²SCAN, rev-vdW-DF2 and PBE0-D3(BJ), of which the last three may prefer other structures. The top and the products were also tried as a triplet and with opposed spins, in r²SCAN+rVV10.", "cells": "The film is modelled by 5 periodic cells, with no surface, which were chosen from 12 for a low energy and a wide gap. Each was built from chosen groups, with no dangling bond, by Wooten, Winer and Weaire's bond switching on our own rough springs, at a chosen 1.72 g/cm³, so its chemistry is assumed, and a deposited film has more defects. The learned potential PET-MAD-S 1.6 then relaxed each, with or without a brief anneal, and kept whichever of 60 or more local disturbances lowered it, and r²SCAN+rVV10 relaxed it to zero stress. This record uses 3 of them, with their atoms relaxed again in VASP.", "atoms_in_a_cell": {"Si": 30, "C": 10, "O": 55, "H": 30}, "check_against_measurements": "These reactions missed our check against the literature, which is thin, and covers only H₂O and H₂ at Si–O, Ge–O, Si–Si and Si–N. With zero-point energies, r²SCAN+rVV10's lowest energies of reaction were 0.5 to 1.6 eV under four measured enthalpies, in silica, a sodium silicate and amorphous silicon, with one sign right. That mean error of 1.1 eV, or 530% of their size, misses both our first mark of 35% and the looser 0.3 eV that replaced it. Looking afterwards, we found each measured value between our lowest and typical ones, so these quickly made cells' most strained bonds are probably weaker than those that such measurements see. Only two of three measured orders were right, as H₂ came out harder to free from silicon than from its nitride. Two barriers met their mark of 25% on average, which says little: H₂'s release from silicon was 36% too high, and SiO₂'s typical barrier for H₂O matched a value that a model only extrapolates from the growth of cracks.", "known_errors": "In 14 such reactions of small molecules, all four functionals put the top too low against CCSD(T), by 0.16 to 0.23 eV on average (12 to 18%). So their agreement doesn't bound the error, and a rate may be 10³ to 10⁴ times too high at 25 °C, though tunnelling would raise the true one. Their energies of reaction were 0.03 to 0.05 eV off (4 to 8%). At 26 bonds in films, none of them a sulphide or selenide, our second DFT code agreed in r²SCAN+rVV10 to about 0.01 eV (1 to 2%). So did a 2×2×2 mesh, but for In₂O₃ and silicon's Si–Si, where it was 0.05 to 0.08 eV higher (3 to 13%). The search can miss the molecule's lowest pose near a bond, which leaves a barrier too low. The rest is by the learned potential. In a cell twice as wide, tops moved by 0.05 eV on average (3%) and products by 0.08 eV (13%), mostly down. The choice of random bonds leaves a typical value unsure by about 0.2 eV (11% of a top, and 27% of an energy of reaction), and a lowest value depends on these cells' few most strained bonds. In eight cases of silicon's compounds with no metal, a search with twice the effort moved no lowest or median top or energy of reaction by over 0.07 eV (7% of their mean size).", "definitions": "The molecule H–Y splits across one of the film's bonds M–X, to give M–Y and X–H. Here M is Si, X is O, and Y is the molecule's F. Energies over the free gas include the strain of making room in a cell of fixed volume, which a surface would spare, and which can outweigh the bonds' own energies in a dense film or for a large molecule. The molecule reacts alone, inside the film. A second molecule, a surface, a charge or a radical can lower the barrier greatly. Other reactions, as where H goes to an atom that isn't bonded to M, weren't searched, and may be easier or end lower. These products too may lie lower once they have moved further apart. The top is the path's highest saddle, and the barrier counts from the lowest minimum found before it, which is usually the intact molecule near the bond or bound to M. Its way through the film to that minimum isn't included, and may be the slower step. The potential also proposed other forms of the molecule and of the products near the path's two ends, and the ways between those and the path weren't followed. The energy of reaction is that of the products' lowest form found. Where the film relaxed lower once the gas was taken away, energies count from that. Rates are for one bond, by harmonic transition-state theory, with no tunnelling or back reaction. Only the molecule, M, X and X's own H vibrate, none more softly than 60 cm⁻¹. A prefactor goes with the barrier as given, and so holds the zero-point term. The rate at 1 bar is the rate once there times the chance that a molecule is there, in equilibrium with an ideal gas, and free energies have each gas at 1 bar. The film needn't last at these temperatures.", "search": "The cells have 330 such bonds. The potential searched 24 at random, and 24 more whose tops or products were their cell's lowest in a quicker look at the rest. At the random ones it found a saddle at 24. Those counts aren't DFT's.", "summary_eV": {"the lowest top over the free gas": {"r²SCAN+rVV10": 0.51, "r²SCAN": 0.64, "rev-vdW-DF2": 0.57, "PBE0-D3(BJ)": 0.65}, "the barrier at the bond with the lowest top": {"r²SCAN+rVV10": 0.93, "r²SCAN": 0.95, "rev-vdW-DF2": 0.94, "PBE0-D3(BJ)": 1.0}, "the lowest energy of reaction": {"r²SCAN+rVV10": -0.98, "r²SCAN": -0.92, "rev-vdW-DF2": -0.89, "PBE0-D3(BJ)": -0.91}, "a typical top over the free gas": {"r²SCAN+rVV10": 0.95, "r²SCAN": 1.09, "rev-vdW-DF2": 0.98, "PBE0-D3(BJ)": 1.12, "note": "It's over 3 bonds. A doubt at one of them: The path's stretches weren't all joined by saddles' own descents, so it may have a further hump."}, "a typical barrier": {"r²SCAN+rVV10": 1.41, "r²SCAN": 1.44, "rev-vdW-DF2": 1.38, "PBE0-D3(BJ)": 1.49, "note": "It's over 3 bonds. A doubt at one of them: The path's stretches weren't all joined by saddles' own descents, so it may have a further hump."}, "a typical energy of reaction": {"r²SCAN+rVV10": -0.06, "r²SCAN": 0.1, "rev-vdW-DF2": 0.07, "PBE0-D3(BJ)": 0.12, "note": "It's over 3 bonds."}}, "methods_agree_on": {"the sign of the lowest energy of reaction": true, "the sign of a typical energy of reaction": false, "the order of the bonds' tops": true, "the order of their energies of reaction": false}, "bonds": [{"cell": 1, "atoms_M_and_X": [4, 49], "chosen_for": "being typical", "outcome": "The path has 2 saddles.", "over_the_free_gas_and_the_bare_film_eV": {"before the top": {"r²SCAN+rVV10": -0.48, "r²SCAN": -0.34, "rev-vdW-DF2": -0.39, "PBE0-D3(BJ)": -0.35}, "top": {"r²SCAN+rVV10": 0.91, "r²SCAN": 1.08, "rev-vdW-DF2": 0.96, "PBE0-D3(BJ)": 1.12}, "products": {"r²SCAN+rVV10": -0.11, "r²SCAN": 0.03, "rev-vdW-DF2": 0.04, "PBE0-D3(BJ)": 0.04}}, "barrier_eV": {"r²SCAN+rVV10": 1.4, "r²SCAN": 1.42, "rev-vdW-DF2": 1.35, "PBE0-D3(BJ)": 1.47}, "r²SCAN+rVV10": {"zero-point_energies_to_add_eV": {"before the top": 0.08, "top": 0.02, "products": 0.11}, "top's_imaginary_wavenumber_with_the_rest_of_the_film_held_per_cm": 163, "each_step's_start,_saddle_and_end_over_the_path's_start,_at_the_search's_settings,_eV": [[0.0, 1.36, 1.29], [1.22, 1.29, 0.4]], "bare_film": {"M's_neighbours_Å": "O 1.60, O 1.61, O 1.62, O 1.62", "X's_neighbours_Å": "Si 1.60, Si 1.62", "angles_at_X_from_M_degrees": [164], "distances_Å": {"M–X": 1.6}, "Bader_charges": {"M": 3.28, "X": -1.64}, "gap_at_Γ_eV": {"r²SCAN+rVV10": 6.2, "PBE0-D3(BJ)": 8.0}}, "before the top": {"distances_Å": {"M–X": 1.6, "M–Y": 3.93, "Y–H": 0.95, "X–H": 3.65}, "Bader_charges": {"M": 3.28, "X": -1.64, "Y": -0.81, "H": 0.76}, "Y's_neighbours_Å": "H 0.95", "gap_at_Γ_eV": {"r²SCAN+rVV10": 6.31, "PBE0-D3(BJ)": 8.08}}, "top": {"distances_Å": {"M–X": 1.76, "M–Y": 1.93, "Y–H": 1.32, "X–H": 1.09}, "Bader_charges": {"M": 3.28, "X": -1.57, "Y": -0.81, "H": 0.68}, "gap_at_Γ_eV": {"r²SCAN+rVV10": 6.28, "PBE0-D3(BJ)": 8.05}}, "products": {"distances_Å": {"M–X": 3.27, "M–Y": 1.58, "Y–H": 2.89, "X–H": 0.97}, "Bader_charges": {"M": 3.28, "X": -1.44, "Y": -0.86, "H": 0.63}, "Y's_neighbours_Å": "Si 1.58", "gap_at_Γ_eV": {"r²SCAN+rVV10": 5.97, "PBE0-D3(BJ)": 7.81}}, "atoms_about_M_at_the_top_Å": "Si(M) 0.00 0.00 0.00; O 0.29 1.59 0.11; O 0.08 -0.81 -1.41; O 1.35 -0.59 0.77; O(X) -1.17 -0.60 1.17; F(Y) -1.75 0.55 -0.60; H(H) -1.90 -0.13 0.52; Si -0.72 -0.85 -2.82; Si -1.72 -1.30 2.60; O -3.18 -2.01 -0.31; O -2.18 -1.53 -2.70; O -2.70 1.74 2.30; O -0.82 -2.56 2.96; H -2.95 2.71 -0.50; O -1.65 -0.17 3.74; O -3.23 -1.74 2.27; O -4.26 0.15 0.80; Si -4.13 -1.48 0.91; Si -4.05 1.67 1.38", "rates": {"25 °C": {"log10_prefactor_per_s": 12.9, "log10_rate_once_there_per_s": -10.7, "log10_rate_at_1_bar_per_s": -10.8, "its_range_over_the_methods": [-13.7, -10.8], "free_energy_of_reaction_eV": 0.41}, "400 °C": {"log10_prefactor_per_s": 12.3, "log10_rate_once_there_per_s": 1.8, "log10_rate_at_1_bar_per_s": -1.7, "its_range_over_the_methods": [-3.2, -1.7], "free_energy_of_reaction_eV": 0.97}, "900 °C": {"log10_prefactor_per_s": 12.0, "log10_rate_once_there_per_s": 6.0, "log10_rate_at_1_bar_per_s": 1.3, "its_range_over_the_methods": [0.4, 1.3], "free_energy_of_reaction_eV": 1.7}}}, "doubts": ["Some of these results are doubtful; see the notes after them."], "notes_on_the_results": {"doubts": ["The path's stretches weren't all joined by saddles' own descents, so it may have a further hump."]}}, {"cell": 1, "atoms_M_and_X": [21, 43], "chosen_for": "being typical", "outcome": "The path has 2 saddles. The barrier counts from another minimum of the molecule's, which lies 0.07 eV under the path's start. The products' lowest form is 0.06 eV under the path's own end.", "over_the_free_gas_and_the_bare_film_eV": {"before the top": {"r²SCAN+rVV10": -0.45, "r²SCAN": -0.34, "rev-vdW-DF2": -0.39, "PBE0-D3(BJ)": -0.37}, "top": {"r²SCAN+rVV10": 0.93, "r²SCAN": 1.07, "rev-vdW-DF2": 0.95, "PBE0-D3(BJ)": 1.09}, "products": {"r²SCAN+rVV10": 0.13, "r²SCAN": 0.29, "rev-vdW-DF2": 0.21, "PBE0-D3(BJ)": 0.33}}, "barrier_eV": {"r²SCAN+rVV10": 1.38, "r²SCAN": 1.41, "rev-vdW-DF2": 1.34, "PBE0-D3(BJ)": 1.46}, "r²SCAN+rVV10": {"zero-point_energies_to_add_eV": {"before the top": 0.08, "top": 0.0, "products": 0.11}, "top's_imaginary_wavenumber_with_the_rest_of_the_film_held_per_cm": 489, "each_step's_start,_saddle_and_end_over_the_path's_start,_at_the_search's_settings,_eV": [[0.0, 1.26, 1.03], [1.03, 1.03, 0.59]], "bare_film": {"M's_neighbours_Å": "O 1.61, O 1.61, O 1.62, O 1.63", "X's_neighbours_Å": "Si 1.61, Si 1.62", "angles_at_X_from_M_degrees": [132], "distances_Å": {"M–X": 1.61}, "Bader_charges": {"M": 3.27, "X": -1.63}, "gap_at_Γ_eV": {"r²SCAN+rVV10": 6.2, "PBE0-D3(BJ)": 8.0}}, "before the top": {"distances_Å": {"M–X": 1.61, "M–Y": 3.67, "Y–H": 0.95, "X–H": 3.78}, "Bader_charges": {"M": 3.27, "X": -1.63, "Y": -0.79, "H": 0.75}, "Y's_neighbours_Å": "H 0.95", "gap_at_Γ_eV": {"r²SCAN+rVV10": 6.23, "PBE0-D3(BJ)": 8.04}}, "top": {"distances_Å": {"M–X": 1.76, "M–Y": 1.88, "Y–H": 1.27, "X–H": 1.12}, "Bader_charges": {"M": 3.28, "X": -1.56, "Y": -0.8, "H": 0.69}, "gap_at_Γ_eV": {"r²SCAN+rVV10": 5.97, "PBE0-D3(BJ)": 7.91}}, "products": {"distances_Å": {"M–X": 2.14, "M–Y": 1.61, "Y–H": 3.18, "X–H": 0.98}, "Bader_charges": {"M": 3.27, "X": -1.48, "Y": -0.85, "H": 0.67}, "Y's_neighbours_Å": "Si 1.61", "gap_at_Γ_eV": {"r²SCAN+rVV10": 6.18, "PBE0-D3(BJ)": 7.99}}, "atoms_about_M_at_the_top_Å": "Si(M) 0.00 0.00 0.00; O -0.11 1.42 -0.73; O 0.73 -0.06 1.44; O 1.19 -0.71 -0.95; O(X) -1.16 -1.29 -0.31; F(Y) -1.62 0.46 0.84; H(H) -1.85 -0.67 0.32; Si 2.78 -0.62 -0.74; Si -1.10 -2.96 -0.31; O 0.41 -3.34 0.10; O -2.00 -0.46 3.51; O -2.15 -3.43 0.78; O -1.48 -3.47 -1.78; H -4.24 -0.22 -1.19; O -3.98 -1.01 1.81", "rates": {"25 °C": {"log10_prefactor_per_s": 13.0, "log10_rate_once_there_per_s": -10.4, "log10_rate_at_1_bar_per_s": -10.6, "its_range_over_the_methods": [-12.8, -10.6], "free_energy_of_reaction_eV": 0.65}, "400 °C": {"log10_prefactor_per_s": 12.2, "log10_rate_once_there_per_s": 1.8, "log10_rate_at_1_bar_per_s": -1.6, "its_range_over_the_methods": [-2.8, -1.6], "free_energy_of_reaction_eV": 1.23}, "900 °C": {"log10_prefactor_per_s": 12.0, "log10_rate_once_there_per_s": 6.0, "log10_rate_at_1_bar_per_s": 1.4, "its_range_over_the_methods": [0.7, 1.4], "free_energy_of_reaction_eV": 1.97}}}}, {"cell": 1, "atoms_M_and_X": [22, 90], "chosen_for": "a low top", "outcome": "The path has one saddle.", "over_the_free_gas_and_the_bare_film_eV": {"before the top": {"r²SCAN+rVV10": -0.42, "r²SCAN": -0.32, "rev-vdW-DF2": -0.36, "PBE0-D3(BJ)": -0.35}, "top": {"r²SCAN+rVV10": 0.51, "r²SCAN": 0.64, "rev-vdW-DF2": 0.57, "PBE0-D3(BJ)": 0.65}, "products": {"r²SCAN+rVV10": -0.58, "r²SCAN": -0.46, "rev-vdW-DF2": -0.35, "PBE0-D3(BJ)": -0.52}}, "barrier_eV": {"r²SCAN+rVV10": 0.93, "r²SCAN": 0.95, "rev-vdW-DF2": 0.94, "PBE0-D3(BJ)": 1.0}, "r²SCAN+rVV10": {"zero-point_energies_to_add_eV": {"before the top": 0.07, "top": 0.0, "products": 0.09}, "top's_imaginary_wavenumber_with_the_rest_of_the_film_held_per_cm": 419, "bare_film": {"M's_neighbours_Å": "O 1.63, O 1.64, O 1.64, C 1.85", "X's_neighbours_Å": "Si 1.64, Si 1.65", "angles_at_X_from_M_degrees": [124], "distances_Å": {"M–X": 1.64}, "Bader_charges": {"M": 3.15, "X": -1.63}, "gap_at_Γ_eV": {"r²SCAN+rVV10": 6.2, "PBE0-D3(BJ)": 8.0}}, "before the top": {"distances_Å": {"M–X": 1.67, "M–Y": 3.32, "Y–H": 0.96, "X–H": 1.66}, "Bader_charges": {"M": 3.14, "X": -1.62, "Y": -0.8, "H": 0.75}, "Y's_neighbours_Å": "H 0.96", "gap_at_Γ_eV": {"r²SCAN+rVV10": 6.21, "PBE0-D3(BJ)": 8.05}}, "top": {"distances_Å": {"M–X": 1.79, "M–Y": 1.98, "Y–H": 1.27, "X–H": 1.11}, "Bader_charges": {"M": 3.15, "X": -1.56, "Y": -0.81, "H": 0.69}, "gap_at_Γ_eV": {"r²SCAN+rVV10": 6.18, "PBE0-D3(BJ)": 7.99}}, "products": {"distances_Å": {"M–X": 3.37, "M–Y": 1.6, "Y–H": 2.14, "X–H": 0.96}, "Bader_charges": {"M": 3.15, "X": -1.47, "Y": -0.86, "H": 0.66}, "Y's_neighbours_Å": "Si 1.60", "gap_at_Γ_eV": {"r²SCAN+rVV10": 6.24, "PBE0-D3(BJ)": 8.14}}, "atoms_about_M_at_the_top_Å": "Si(M) 0.00 0.00 0.00; O -0.70 0.88 1.19; O 1.60 0.46 0.21; O(X) 0.44 -1.72 0.25; C -0.42 0.52 -1.72; F(Y) -1.63 -1.13 -0.04; H(H) -0.65 -1.92 0.13; H -1.50 0.73 -1.78; H -0.21 -0.28 -2.44; H 0.13 1.41 -2.04; Si -1.33 2.37 1.16; Si 1.79 -2.53 -0.34; C 2.05 -2.13 -2.10; O 3.02 -2.08 0.59; H -3.11 -1.56 2.03; O 1.48 -4.13 -0.15; C -4.11 -1.51 1.59; H -4.09 -2.13 0.68", "rates": {"25 °C": {"log10_prefactor_per_s": 13.1, "log10_rate_once_there_per_s": -2.7, "log10_rate_at_1_bar_per_s": -3.2, "its_range_over_the_methods": [-5.3, -3.2], "free_energy_of_reaction_eV": -0.09}, "400 °C": {"log10_prefactor_per_s": 12.4, "log10_rate_once_there_per_s": 5.4, "log10_rate_at_1_bar_per_s": 1.6, "its_range_over_the_methods": [0.6, 1.6], "free_energy_of_reaction_eV": 0.44}, "900 °C": {"log10_prefactor_per_s": 12.2, "log10_rate_once_there_per_s": 8.1, "log10_rate_at_1_bar_per_s": 3.3, "its_range_over_the_methods": [2.7, 3.3], "free_energy_of_reaction_eV": 1.11}}}}, {"cell": 1, "atoms_M_and_X": [30, 77], "chosen_for": "low products", "outcome": "The path has one saddle. The barrier counts from another minimum of the molecule's, which lies 0.05 eV under the path's start.", "over_the_free_gas_and_the_bare_film_eV": {"before the top": {"r²SCAN+rVV10": -0.14, "r²SCAN": 0.0, "rev-vdW-DF2": -0.02, "PBE0-D3(BJ)": 0.01}, "top": {"r²SCAN+rVV10": 0.68, "r²SCAN": 0.81, "rev-vdW-DF2": 0.69, "PBE0-D3(BJ)": 0.86}, "products": {"r²SCAN+rVV10": -0.98, "r²SCAN": -0.92, "rev-vdW-DF2": -0.89, "PBE0-D3(BJ)": -0.91}}, "barrier_eV": {"r²SCAN+rVV10": 0.82, "r²SCAN": 0.81, "rev-vdW-DF2": 0.71, "PBE0-D3(BJ)": 0.85}, "r²SCAN+rVV10": {"zero-point_energies_to_add_eV": {"before the top": 0.09, "top": 0.0, "products": 0.1}, "top's_imaginary_wavenumber_with_the_rest_of_the_film_held_per_cm": 324, "bare_film": {"M's_neighbours_Å": "O 1.63, O 1.63, O 1.63, C 1.83", "X's_neighbours_Å": "Si 1.63, Si 1.63", "angles_at_X_from_M_degrees": [151], "distances_Å": {"M–X": 1.63}, "Bader_charges": {"M": 3.15, "X": -1.65}, "gap_at_Γ_eV": {"r²SCAN+rVV10": 6.2, "PBE0-D3(BJ)": 8.0}}, "before the top": {"distances_Å": {"M–X": 1.63, "M–Y": 2.77, "Y–H": 0.96, "X–H": 2.79}, "Bader_charges": {"M": 3.15, "X": -1.65, "Y": -0.8, "H": 0.75}, "Y's_neighbours_Å": "H 0.96", "gap_at_Γ_eV": {"r²SCAN+rVV10": 6.08, "PBE0-D3(BJ)": 7.91}}, "top": {"distances_Å": {"M–X": 1.81, "M–Y": 1.98, "Y–H": 1.27, "X–H": 1.11}, "Bader_charges": {"M": 3.13, "X": -1.57, "Y": -0.81, "H": 0.69}, "gap_at_Γ_eV": {"r²SCAN+rVV10": 6.08, "PBE0-D3(BJ)": 7.86}}, "products": {"distances_Å": {"M–X": 4.14, "M–Y": 1.61, "Y–H": 1.89, "X–H": 0.97}, "Bader_charges": {"M": 3.15, "X": -1.47, "Y": -0.86, "H": 0.66}, "Y's_neighbours_Å": "Si 1.61", "gap_at_Γ_eV": {"r²SCAN+rVV10": 6.13, "PBE0-D3(BJ)": 8.0}}, "atoms_about_M_at_the_top_Å": "Si(M) 0.00 0.00 0.00; O 1.01 -0.44 -1.21; O 1.02 0.03 1.30; O(X) -0.16 1.81 -0.02; C -1.15 -1.36 0.51; F(Y) -1.37 0.56 -1.32; H(H) -0.91 1.63 -0.81; H -0.74 -2.26 0.04; H -1.14 -1.53 1.58; H -2.17 -1.25 0.14; Si 0.12 3.31 0.71; O -0.41 -0.99 -3.42; O 1.44 3.27 1.61; O -1.17 3.57 1.69; O -3.11 2.82 0.12; O -1.45 1.45 -4.00; C 0.33 4.53 -0.63; H -0.45 4.48 -1.39; O -2.55 3.17 -2.39", "rates": {"25 °C": {"log10_prefactor_per_s": 13.8, "log10_rate_once_there_per_s": 0.0, "log10_rate_at_1_bar_per_s": -5.9, "its_range_over_the_methods": [-9.0, -5.9], "free_energy_of_reaction_eV": -0.47}, "400 °C": {"log10_prefactor_per_s": 13.1, "log10_rate_once_there_per_s": 7.0, "log10_rate_at_1_bar_per_s": 0.3, "its_range_over_the_methods": [-1.1, 0.3], "free_energy_of_reaction_eV": 0.09}, "900 °C": {"log10_prefactor_per_s": 12.9, "log10_rate_once_there_per_s": 9.3, "log10_rate_at_1_bar_per_s": 2.5, "its_range_over_the_methods": [1.7, 2.5], "free_energy_of_reaction_eV": 0.79}}}}, {"cell": 2, "atoms_M_and_X": [4, 61], "chosen_for": "a low top", "outcome": "The path has one saddle. The barrier counts from another minimum of the molecule's, which lies 0.04 eV under the path's start.", "over_the_free_gas_and_the_bare_film_eV": {"before the top": {"r²SCAN+rVV10": -0.55, "r²SCAN": -0.45, "rev-vdW-DF2": -0.52, "PBE0-D3(BJ)": -0.5}, "top": {"r²SCAN+rVV10": 0.58, "r²SCAN": 0.71, "rev-vdW-DF2": 0.61, "PBE0-D3(BJ)": 0.74}, "products": {"r²SCAN+rVV10": -0.62, "r²SCAN": -0.48, "rev-vdW-DF2": -0.51, "PBE0-D3(BJ)": -0.44}}, "barrier_eV": {"r²SCAN+rVV10": 1.13, "r²SCAN": 1.16, "rev-vdW-DF2": 1.13, "PBE0-D3(BJ)": 1.24}, "r²SCAN+rVV10": {"zero-point_energies_to_add_eV": {"before the top": 0.07, "top": -0.01, "products": 0.09}, "top's_imaginary_wavenumber_with_the_rest_of_the_film_held_per_cm": 551, "bare_film": {"M's_neighbours_Å": "O 1.60, O 1.62, O 1.63, O 1.63", "X's_neighbours_Å": "Si 1.63, Si 1.64", "angles_at_X_from_M_degrees": [127], "distances_Å": {"M–X": 1.63}, "Bader_charges": {"M": 3.26, "X": -1.63}, "gap_at_Γ_eV": {"r²SCAN+rVV10": 6.16, "PBE0-D3(BJ)": 7.95}}, "before the top": {"distances_Å": {"M–X": 1.63, "M–Y": 4.46, "Y–H": 0.95, "X–H": 3.56}, "Bader_charges": {"M": 3.26, "X": -1.64, "Y": -0.79, "H": 0.75}, "Y's_neighbours_Å": "H 0.95", "gap_at_Γ_eV": {"r²SCAN+rVV10": 6.21, "PBE0-D3(BJ)": 8.01}}, "top": {"distances_Å": {"M–X": 1.79, "M–Y": 1.92, "Y–H": 1.22, "X–H": 1.15}, "Bader_charges": {"M": 3.27, "X": -1.57, "Y": -0.8, "H": 0.69}, "gap_at_Γ_eV": {"r²SCAN+rVV10": 6.11, "PBE0-D3(BJ)": 7.89}}, "products": {"distances_Å": {"M–X": 3.09, "M–Y": 1.59, "Y–H": 2.55, "X–H": 0.97}, "Bader_charges": {"M": 3.28, "X": -1.49, "Y": -0.85, "H": 0.68}, "Y's_neighbours_Å": "Si 1.59", "gap_at_Γ_eV": {"r²SCAN+rVV10": 6.25, "PBE0-D3(BJ)": 8.02}}, "atoms_about_M_at_the_top_Å": "Si(M) 0.00 0.00 0.00; O -0.72 -1.17 -0.83; O 1.56 -0.20 0.43; O 0.20 1.16 -1.18; O(X) -0.97 1.09 1.04; F(Y) -0.51 -0.93 1.60; H(H) -0.98 0.18 1.76; Si -0.94 2.75 1.22; O -0.95 3.32 -0.29; H 1.09 -2.77 1.81; O 0.42 3.14 2.00; O -2.22 3.25 2.02; H -0.25 -3.84 2.25; O -2.35 -0.02 4.18", "rates": {"25 °C": {"log10_prefactor_per_s": 13.1, "log10_rate_once_there_per_s": -6.0, "log10_rate_at_1_bar_per_s": -6.0, "its_range_over_the_methods": [-7.9, -6.0], "free_energy_of_reaction_eV": -0.13}, "400 °C": {"log10_prefactor_per_s": 12.2, "log10_rate_once_there_per_s": 3.8, "log10_rate_at_1_bar_per_s": 1.2, "its_range_over_the_methods": [-0.1, 1.2], "free_energy_of_reaction_eV": 0.41}, "900 °C": {"log10_prefactor_per_s": 12.0, "log10_rate_once_there_per_s": 7.1, "log10_rate_at_1_bar_per_s": 3.1, "its_range_over_the_methods": [2.4, 3.1], "free_energy_of_reaction_eV": 1.1}}}}, {"cell": 2, "atoms_M_and_X": [24, 41], "chosen_for": "being typical", "outcome": "The path has 2 saddles.", "over_the_free_gas_and_the_bare_film_eV": {"before the top": {"r²SCAN+rVV10": -0.47, "r²SCAN": -0.35, "rev-vdW-DF2": -0.4, "PBE0-D3(BJ)": -0.39}, "top": {"r²SCAN+rVV10": 0.99, "r²SCAN": 1.12, "rev-vdW-DF2": 1.03, "PBE0-D3(BJ)": 1.14}, "products": {"r²SCAN+rVV10": -0.19, "r²SCAN": -0.02, "rev-vdW-DF2": -0.03, "PBE0-D3(BJ)": -0.02}}, "barrier_eV": {"r²SCAN+rVV10": 1.46, "r²SCAN": 1.48, "rev-vdW-DF2": 1.44, "PBE0-D3(BJ)": 1.53}, "r²SCAN+rVV10": {"zero-point_energies_to_add_eV": {"before the top": 0.07, "top": 0.02, "products": 0.09}, "top's_imaginary_wavenumber_with_the_rest_of_the_film_held_per_cm": 354, "each_step's_start,_saddle_and_end_over_the_path's_start,_at_the_search's_settings,_eV": [[0.0, 1.42, 1.23], [1.23, 1.24, 0.31]], "bare_film": {"M's_neighbours_Å": "O 1.60, O 1.60, O 1.62, O 1.63", "X's_neighbours_Å": "Si 1.62, Si 1.62", "angles_at_X_from_M_degrees": [132], "distances_Å": {"M–X": 1.62}, "Bader_charges": {"M": 3.27, "X": -1.63}, "gap_at_Γ_eV": {"r²SCAN+rVV10": 6.16, "PBE0-D3(BJ)": 7.95}}, "before the top": {"distances_Å": {"M–X": 1.64, "M–Y": 3.8, "Y–H": 0.95, "X–H": 1.79}, "Bader_charges": {"M": 3.27, "X": -1.62, "Y": -0.79, "H": 0.76}, "Y's_neighbours_Å": "H 0.95", "gap_at_Γ_eV": {"r²SCAN+rVV10": 6.12, "PBE0-D3(BJ)": 7.92}}, "top": {"distances_Å": {"M–X": 1.79, "M–Y": 1.93, "Y–H": 1.3, "X–H": 1.09}, "Bader_charges": {"M": 3.28, "X": -1.55, "Y": -0.81, "H": 0.69}, "gap_at_Γ_eV": {"r²SCAN+rVV10": 6.12, "PBE0-D3(BJ)": 7.91}}, "products": {"distances_Å": {"M–X": 3.4, "M–Y": 1.58, "Y–H": 3.32, "X–H": 0.97}, "Bader_charges": {"M": 3.28, "X": -1.47, "Y": -0.84, "H": 0.67}, "Y's_neighbours_Å": "Si 1.58", "gap_at_Γ_eV": {"r²SCAN+rVV10": 6.29, "PBE0-D3(BJ)": 8.06}}, "atoms_about_M_at_the_top_Å": "Si(M) 0.00 0.00 0.00; O 0.02 0.51 -1.52; O 1.19 0.55 0.94; O 0.46 -1.59 -0.13; O(X) -1.64 -0.46 0.55; F(Y) -0.96 1.60 0.49; H(H) -1.76 0.61 0.74; Si -2.86 -1.12 -0.40; O -2.81 -0.37 -1.83; O -0.04 1.28 3.18; O -2.61 -2.70 -0.63; O -4.17 -0.72 0.39; H -0.99 4.19 0.83", "rates": {"25 °C": {"log10_prefactor_per_s": 12.5, "log10_rate_once_there_per_s": -12.2, "log10_rate_at_1_bar_per_s": -12.2, "its_range_over_the_methods": [-14.1, -12.2], "free_energy_of_reaction_eV": 0.3}, "400 °C": {"log10_prefactor_per_s": 11.9, "log10_rate_once_there_per_s": 1.0, "log10_rate_at_1_bar_per_s": -2.2, "its_range_over_the_methods": [-3.3, -2.2], "free_energy_of_reaction_eV": 0.84}, "900 °C": {"log10_prefactor_per_s": 11.7, "log10_rate_once_there_per_s": 5.4, "log10_rate_at_1_bar_per_s": 1.0, "its_range_over_the_methods": [0.4, 1.0], "free_energy_of_reaction_eV": 1.52}}}}], "run_times": ["r²SCAN+rVV10 relaxation of the film alone, in VASP, 3 runs (125 atoms): 247 to 296 s each on 16 vCPUs (AMD EPYC, Intel Xeon).", "a search for the reaction's paths with the learned potential PET-MAD and D3(BJ), 3 runs (127 atoms): 4,127 to 5,085 s each on 8 vCPUs (AMD EPYC).", "r²SCAN+rVV10 search for the saddle and its two sides, in VASP, with the learned potential PET-MAD choosing the steps, 6 runs (127 atoms): 1,839 to 4,987 s each on 16 vCPUs (AMD EPYC).", "r²SCAN+rVV10 relaxation of the products, in VASP, with the learned potential PET-MAD choosing the steps, 6 runs (127 atoms): 231 to 510 s each on 16 vCPUs (AMD EPYC, Intel Xeon).", "single points in r²SCAN+rVV10, then rev-vdW-DF2, then r²SCAN, then PBE0-D3(BJ), in VASP, 21 runs (2 to 127 atoms): 238 to 2,085 s each on 16 vCPUs (AMD EPYC, Intel Xeon).", "r²SCAN+rVV10 vibrations of the reacting atoms, by finite differences, in VASP, 24 runs (125 to 127 atoms): 613 to 1,803 s each on 16 vCPUs (AMD EPYC, Intel Xeon).", "r²SCAN+rVV10 single points with no spin, opposed spins and as a triplet, in VASP, 12 runs (127 atoms): 538 to 1,713 s each on 16 vCPUs (AMD EPYC, Intel Xeon).", "r²SCAN+rVV10 relaxation of the film once the gas is taken out, in VASP, with the learned potential PET-MAD choosing the steps, 6 runs (125 atoms): 228 to 469 s each on 16 vCPUs (AMD EPYC, Intel Xeon).", "r²SCAN+rVV10 relaxation and vibrations of the free gas, in VASP (2 atoms): 341 s on 16 vCPUs (Intel Xeon)."]}